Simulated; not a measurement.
{"formula": "NaAg2", "space_group": "Fd-3m", "property": "surface energy and work function", "of": {"face": "(1 0 0)", "termination": "half a plane of Ag, with Na at 0.99 Å beneath it as cut"}, "method": {"name": "r²SCAN on a slab", "program": "dft", "known_error": "In our r²SCAN tests, work functions were 0.2 eV too low on average and up to 0.7 (37 faces of 16 crystals), and five elements' mean surface energies within 21% of measurement; compounds' are untested."}, "notes": ["The surface stress is rough: in our test on one face of a metal, it went from 0.8 to 1.9 N/m with the mesh and the thickness.", "The cut leaves half of one plane on each side, and a face that ends in a whole plane can have very different values.", "The cut breaks 31.9 Na–Ag (3.28 Å), 12.8 Ag–Ag (2.80 Å) and 6.4 Na–Na (3.43 Å) bonds per nm², for the two new faces together.", "The slab is bare and stoichiometric. A learned potential (PET-OMat) chose its cut and starting positions, from which r²SCAN relaxed it. A reconstruction may have been missed, and no other thickness was tried."], "caution": "The crystal's structure or ground state is in some doubt; see the notes after the results.", "values": {"surface_energy_J_per_m2": 0.69, "work_function_eV": 3.45, "tensile_surface_stress_averaged_over_directions_N_per_m": 0.5, "outer_atoms_move_out_from_slab_middle_A": {"Ag": -0.11}}, "structure": {"origin_choice": 2, "cell": {"a": 7.916}, "sites": [["Na", "8a", 0.125, 0.125, 0.125], ["Ag", "16d", 0.5, 0.5, 0.5]], "relaxed_in": "r²SCAN", "starting_structure": "a measured one from the Crystallography Open Database", "slab": {"atoms": 48, "thickness_A": 15.8, "surface_cell": {"a": 5.6, "b": 11.2, "gamma": 90.0}}}, "ground_state": {"method": "r²SCAN", "program": "dft", "energy_above_hull_meV_per_atom": 0, "magnetic_order": "none"}, "notes_on_the_results": {"notes": ["Another cut of this face gives 0.7 J/m², as the mean of its two sides.", "The remaining notes are on the crystal's structure and ground state.", "Learned potentials relaxed some other structures of this formula and put them higher, and DFT didn't calculate them, so one may still be lower."]}, "run_times": {"this_property": ["The learned potential PET-OMat, first guess at the structure, which DFT may not use (6 atoms): 8 s on 4 vCPUs (Intel Xeon).", "The learned potential PET-OMat, screening and relaxations of candidate slabs, 3 runs (at most 112 atoms): from 38 s (1 face) to 1.9 min (7 faces) on 16 vCPUs (AMD EPYC), summing to 3.2 min.", "r²SCAN relaxation in a fixed cell, 6 runs (cell with vacuum): from 19 s (18 atoms, 49 k-points, 4 steps) to 70 s (48 atoms, 28 k-points, 3 steps) on 16 vCPUs (AMD EPYC), summing to 3.9 min.", "r²SCAN single point, 8 runs: from 15 s (18 atoms, 100 k-points, cell with vacuum) to 79 s (36 atoms, 60 k-points, cell with vacuum) on 16 vCPUs (AMD EPYC), summing to 6.2 min.", "r²SCAN single point, 3 runs (6 atoms): from 37 s (1,500 k-points) to 67 s (1,680 k-points) on 4 vCPUs (AMD EPYC), summing to 2.4 min.", "Together these used 3.7 vCPU-hours.", "These runs were for 6 cuts of its faces together."]}}